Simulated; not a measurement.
{"formula": "Ba3SrRu2O9", "space_group": "C2/c", "property": "lattice thermal conductivity", "of": {"temperature_K": 600}, "method": {"name": "the phonons' Boltzmann equation with three-phonon, four-phonon and isotope scattering but none by spins, and wave-like tunnelling between branches, on forces from r²SCAN", "program": "The DFT code, phono3py 4.13 and FourPhonon 1.3, with our own scripts for the force constants", "known_error": "In our tests near 300 K, some in PBEsol, crystals that were too anharmonic for this method or had imaginary modes came out at 0.3 to 4 times the measured value."}, "notes": ["The crystal is taken as perfectly ordered, and any mixing of its elements on one kind of site, as in a solid solution, would usually lower the conductivity, and greatly if their masses differ widely.", "The forces are those of the antiferromagnetic state that was calculated, at 0 K. Heat that the spins carry is left out, and so is their scattering of phonons. That scattering would lower the lattice's part, above all where the spins are disordered. In our test at 300 K, MnF₂, MnO and MnTe, and NiO and Fe₂O₃ with a U, came out at 0.7 to 1.4 times their measured conductivities, but Cr₂O₃ at 3.4 times.", "An element's sites are numbered in the order in which the structure lists them.", "Wavevectors q are in the reciprocal axes of the conventional cell.", "The remaining notes are on the crystal's structure and ground state.", "r²SCAN can choose the wrong magnetic order, or give one to a crystal that really has none."], "caution": "Some of these results are doubtful; see the notes after them.", "structure": {"cell": {"a": 5.999, "b": 10.322, "c": 15.073, "beta": 92.1}, "sites": [["Ba", "4e", 0, 0.0071, 0.25], ["Ba", "8f", 0.01, 0.3346, 0.6025], ["Sr", "4a", 0, 0, 0], ["Ru", "8f", 0.0224, 0.3333, 0.1608], ["O", "4e", 0, 0.485, 0.25], ["O", "8f", 0.0492, 0.1759, 0.0995], ["O", "8f", 0.1785, 0.4057, 0.4241], ["O", "8f", 0.222, 0.2613, 0.2638], ["O", "8f", 0.2249, 0.0935, 0.8908]], "relaxed_in": "r²SCAN", "starting_structure": "a calculated one from the Materials Project"}, "values": {"conductivity_W_per_m_K": null}, "ground_state": {"method": "r²SCAN", "program": "dft", "energy_above_hull_meV_per_atom": 0, "magnetic_order": "antiferromagnetic"}, "notes_on_the_results": {"notes": ["The conductivity isn't settled, since at 600 K the calculated widths of its phonons are on average 13.8% of their frequencies, and we trust this perturbation theory only up to 8%. Without four-phonon scattering, whose calculated rates are unsure once they are so high, the mean width would be 8.7%. The fitted force constants give no imaginary phonon.", "The solution itself came to 0.70 W/(m K), as a mean over directions. That and the figures below may be far off, and count as no values. In our tests, crystals that were too anharmonic mostly came out at 0.4 to 0.9 times their measured conductivities, but CuI at 4 times. The force constants were fitted to the forces in 70 randomly displaced supercells, with Born charges found by perturbation theory with PBEsol+U, on the crystal as relaxed in that, with a U of 3.5 eV on Ru.", "By direction, the solution came to 0.70 W/(m K) along a, 0.67 along b and 0.74 along c.", "The heat capacity is 2.52 MJ/(m³ K). In displacements as large as classical thermal motion's, the cubic forces are 24% of the harmonic ones. The strongest bonds set that figure, which says little of a loosely held atom. Over all the modes, most of which carry little heat, the phonons' widths are on average 13.8% of their frequencies, and would be 8.7% without four-phonon scattering. Four-phonon collisions make 30% of the scattering of those that carry the heat.", "Half of the heat is carried by phonons below 72 cm⁻¹, and nine tenths below 538, in a spectrum that reaches 777 and whose widest gap runs from 553 to 627. Half is carried by free paths of over 0.52 nm, in modes that hold 3.2% of the heat capacity. Half is carried by phonons that are faster than 1.6 km/s, and half by those that live longer than 0.37 ps. These medians follow whichever modes still carry the heat, so more scattering can raise them.", "By frequency, in steps of 100 cm⁻¹ from zero, the shares of the heat are 56, 16, 6, 5, 4, 4 and 7%, with 3% above 700. By branch, counted from the lowest at each wavevector, the first 6 carry 15, 17, 6, 3, 3 and 3%, and the other 84 together 54%.", "These are the 8 modes with the largest shares of the heat on this mesh of 210 wavevectors, each with its number of equivalent wavevectors, its frequency, speed and lifetime, and their joint share: branch 1 at q = (1/7, 0, 0), ×2, 19 cm⁻¹, 2.9 km/s, 6.2 ps, 4.8%; branch 2 at q = (0, 0, 1/3), ×2, 18 cm⁻¹, 3.1 km/s, 4.2 ps, 3.6%; branch 2 at q = (0, 1/5, 0), ×2, 20 cm⁻¹, 2.9 km/s, 4.0 ps, 2.4%; branch 2 at q = (0, 1/5, 1/3), ×4, 25 cm⁻¹, 2.3 km/s, 3.1 ps, 2.3%; branch 2 at q = (1/7, 0, 0), ×2, 20 cm⁻¹, 2.4 km/s, 4.0 ps, 2.2%; branch 2 at q = (1/7, 1/5, 0), ×4, 27 cm⁻¹, 2.4 km/s, 2.3 ps, 2.0%; branch 1 at q = (1/7, 1/5, 0), ×4, 23 cm⁻¹, 2.4 km/s, 2.0 ps, 1.7%; branch 1 at q = (1/7, 0, −1/3), ×2, 23 cm⁻¹, 2.7 km/s, 2.4 ps, 1.4%. The modes nearest Γ also stand for the longer waves that the mesh misses, so their shares, and those of the lowest frequencies, depend on the mesh. The four-phonon rates are sampled at random, so the lifetime and share of a mode that is scattered mostly that way can be far off.", "It would be 17% higher without four-phonon scattering, the same with one isotope of each element, and the same by relaxation times, which treat every collision as resisting the flow. Tunnelling between modes gives 73% of it, or 0.51 W/(m K), which is left out of the shares of the heat above. Our own correction for the longest sound waves, which phono3py's mesh samples poorly, gives 3% of the conductivity. In grains of 100 nm, whose walls scatter every phonon, it is 0.70 W/(m K), or 100% as much. That includes 0.51 W/(m K) of tunnelling, which was calculated again with the walls' scattering added to the modes' widths. Of the heat in those grains, tunnelling aside, half is carried below 77 cm⁻¹ and nine tenths below 543, and the lowest three branches carry 36%. With tunnelling, the conductivity within such a grain is 0.69 W/(m K) along a, 0.66 along b and 0.74 along c. Tunnelling isn't calculated again for the mean values without four-phonon scattering and with one isotope of each element, but is held at 0.51 W/(m K).", "By the fitted force constants, the lowest optical mode at Γ is 37 cm⁻¹, with 37% of its kinetic energy on Ba (19% on Ba1 and 17% on Ba2), 36% on O (12% on O5 and 11% on O3), 16% on Ru and 11% on Sr; and the lowest mode of the waves that double the cell, at q = (0, 0, 1/2), is 24 cm⁻¹, with 48% of its kinetic energy on Ba (26% on Ba2 and 22% on Ba1), 23% on O and 19% on Ru. Under 40 cm⁻¹ the fit can be off by tens of cm⁻¹, and can hide a weak instability. A mode can be low because its atoms are heavy, so these shares needn't show which atom is held most loosely.", "At 600 K its phonons are strongly damped. Heat then also shifts their frequencies, which is left out, and can change the value by a third or more.", "A separate calculation of its harmonic spectrum, by frozen waves, found no imaginary mode at its own wavevectors.", "The remaining notes are on the crystal's structure and ground state.", "Without a U, the gap in r²SCAN of a compound with moments on an open d shell can be several times too narrow.", "The ground state leaves out spin–orbit coupling, which is strong on Ru, and can change or remove the moments, and with them the order and any gap."]}, "run_times": {"this_property": ["Drawing of randomly displaced supercells: 2 s on 4 vCPUs (AMD EPYC).", "r²SCAN single point, 74 runs (spin-polarised): from 20 s (90 atoms, 3 k-points) to 2.5 min (150 atoms, 8 k-points) on 16 vCPUs, summing to 77 min.", "PBEsol+U single point (30 atoms, 24 k-points, spin-polarised): 41 s on 4 vCPUs (AMD EPYC).", "PBEsol+U single point (30 atoms, 96 k-points, spin-polarised): 49 s on 16 vCPUs (AMD EPYC).", "PBEsol+U relaxation (30 atoms, 24 k-points, spin-polarised, 7 steps): 28 s on 16 vCPUs (AMD EPYC).", "PBEsol+U single point with band energies, 2 runs (30 atoms, 96 k-points, spin-polarised): 48 s (bands at 31 k-points) and 72 s (bands at 51 k-points) on 16 vCPUs (AMD EPYC).", "PBEsol+U DFPT permittivity and Born charges with their ground state (30 atoms, 45 k-points, further k-points of its own for the field's response, spin-polarised): 2.7 min on 16 vCPUs (AMD EPYC).", "phono3py and FourPhonon, phonon Boltzmann transport with three-phonon scattering and randomly sampled four-phonon processes, after a fit of force constants to given forces (30 atoms, 210 three-phonon q-points): 12 min on 16 vCPUs (AMD EPYC).", "Together these used 25 vCPU-hours."]}}